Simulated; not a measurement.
{"formula": "Li2Ba2UO6", "space_group": "R-3m", "property": "relaxed structure and formation energy", "method": {"name": "r²SCAN", "program": "dft", "known_error": "On compounds of Pa to Cm in our tests, with or without rVV10, it missed over 50 measured formation enthalpies by 0.07 to 0.08 eV per atom and 147 volumes by 2.2% on average. Its competing phases and elements may have used any of our builds. Put on one zero, their energies agreed within 0.13 meV per atom in nine of ten, but about one magnetic run in fifty ended in another state."}, "notes": ["A learned potential took the relaxation's first steps, and DFT finished it. No distortion of lower symmetry was looked for, except any that an order of spins or orbitals brings, so the crystal may be unstable against one.", "The values with spin–orbit coupling rest on a further run, with no atom moved. All the others leave it out. With Pa to Cm we haven't tested the coupling's effect on the formation energy against measurement, and it can differ much between functionals and between programs.", "The hull is built from a list of measured and predicted phases of these elements, in the same method. Most of those were relaxed by a learned potential and then loosely by DFT, which in a few left the potential's cell as it was.", "In our tests the cohesive energies of Th to Cm missed by up to 1 eV per atom.", "The formation energy is relative to bcc Li, bcc Ba, α-U and O₂ molecules.", "Our list of phases has no other structure of this formula, so none was compared.", "Uranium has no stable isotope, so this crystal is radioactive.", "Where empty 5f levels set the gap, that in r²SCAN can be far narrower than a hybrid functional's, and we haven't tested it against measurement.", "With spin–orbit coupling a gap in r²SCAN is usually too narrow, so it needn't be nearer the real one than the gap without."], "structure": {"cell": {"a": 5.937, "c": 16.151}, "sites": [["Li", "6c", 0, 0, 0.425], ["Ba", "6c", 0, 0, 0.225], ["U", "3a", 0, 0, 0], ["O", "18h", 0.1584, 0.8416, 0.0801]], "relaxed_in": "r²SCAN", "before_relaxation": {"source": "a calculated one from the Alexandria database", "space_group": "R-3m", "cell": {"a": 6.006, "c": 16.373}, "sites": [["Li", "6c", 0, 0, 0.424], ["Ba", "6c", 0, 0, 0.2238], ["U", "3a", 0, 0, 0], ["O", "18h", 0.1574, 0.8426, 0.0796]]}}, "values": {"formation_energy_eV_per_atom": -2.971, "energy_above_hull_meV_per_atom": 35, "cohesive_energy_eV_per_atom": 5.67, "band_gap_eV": 2.49, "gap_is_direct": true, "least_direct_gap_eV": 2.49, "density_g_per_cm3": 6.29, "volume_Å3_per_atom": 14.94, "magnetic_order": "none", "formation_energy_with_spin_orbit_eV_per_atom": -2.997, "band_gap_with_spin_orbit_eV": 2.15, "least_direct_gap_with_spin_orbit_eV": 2.15, "dimensions_of_bonding": 3, "is_polar": false, "nearest_neighbours_Å": {"Li–O": 1.81, "U–O": 2.08, "Ba–O": 2.85}, "neighbours": {"Li": "3 O at 1.81 Å [LiO₃ trigonal plane]", "Ba": "9 O (3 at 2.85 and 6 at 3.00 Å) [3 more O at 3.53 Å]", "U": "6 O at 2.08 Å [UO₆ octahedron, angles 85 to 95°]", "O": "1 Li at 1.81 Å, 1 U at 2.08 Å and 3 Ba (1 at 2.85 and 2 at 3.00 Å)"}, "shortest_distances_of_other_pairs_Å": {"Li–Li": 2.42, "Li–Ba": 3.23, "Ba–U": 3.63, "Li–U": 3.73, "Ba–Ba": 3.91}, "lowest_mixture_of_other_formulas": [{"formula": "Ba3UO6", "space_group": "P2_1/c", "share_of_atoms": 0.606, "formation_energy_eV_per_atom": -3.291, "structure_is_by_analogy": true}, {"formula": "Li6UO6", "space_group": "R-3m", "share_of_atoms": 0.394, "formation_energy_eV_per_atom": -2.568, "structure_is_from": "the Materials Project"}], "energy_above_that_mixture_meV_per_atom": 35}, "notes_on_the_results": {"notes": ["Through its 3 O, Li shares edges with 3 Ba, and corners with 3 Ba and 3 U. Through its 9 O, Ba shares faces with 3 Ba and 1 U, edges with 3 Li and 3 U, and corners with 3 Li and 6 Ba. Through its 6 O, U shares faces with 2 Ba, edges with 6 Ba, and corners with 6 Li.", "No moments survive from a start with parallel spins.", "The band gap is direct, at a point near k = (0.29, 0.29, 0). The conduction bands are as low at the zone-boundary point k = (0.5, 0, 0.5), to within 0.01 eV. Here k is in the reciprocal axes of the conventional cell."]}, "run_times": {"relaxation_and_ground_state": ["The learned potential PET-OMat, first guess at the structure, which DFT may not use (11 atoms): 15 s on 4 vCPUs (Intel Xeon).", "r²SCAN single point, 3 runs (11 atoms): from 8 s (50 k-points) to 18 s (4×4×4 k-mesh, spin-polarised) on 4 vCPUs (Intel Xeon), summing to 38 s.", "r²SCAN relaxation (11 atoms, 4×4×4 k-mesh, 6 steps): 32 s on 4 vCPUs (Intel Xeon).", "r²SCAN single point with band energies, 2 runs (11 atoms, 4×4×4 k-mesh): 12 s (bands at 37 k-points) and 30 s (bands at 61 k-points) on 4 vCPUs (Intel Xeon).", "r²SCAN+SOC single point with band energies (11 atoms, 50 k-points, bands at 11 k-points): 17 s on 4 vCPUs (Intel Xeon).", "r²SCAN+SOC single point with band energies (11 atoms, 50 k-points, with a search for the band edges over many further k-points): 8 s on 16 vCPUs (Intel Xeon).", "Together these used 12 vCPU-minutes."]}}